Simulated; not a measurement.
{"formula": "Rb4NaTl3Br8", "space_group": "R-3m", "property": "refractive index and optical absorption", "method": {"name": "r²SCAN+rVV10 by independent particles, moved to HSE06's gap, without excitons, local fields, phonons or spin–orbit coupling", "program": "dft", "known_error": "In our tests on 54 crystals with direct gaps over 1.2 eV, it missed the refractive index measured below the gap by 3% on average, while Abbe numbers were about a quarter too high, and absorption near the edge was often only half the measured."}, "notes": ["If p, d or f levels of Tl form a band edge, spin–orbit coupling mixes them, which can shrink the spread between polarisations.", "The onsets share the error of HSE06's gap. In our tests on ten halides of Tl or Pb, HSE06 without spin–orbit coupling missed the measured gap by 0.3 eV on average, either way.", "In our tests on five halides of Tl or Pb, HSE06's gap with the coupling was 0.4 to 1.0 eV narrower than the measured one.", "Coordinates of k are in the reciprocal axes of the conventional cell.", "The remaining notes are on the crystal's structure and ground state.", "Without spin–orbit coupling, the gap in r²SCAN+rVV10 of a halide of Tl or Pb is typically about 10% too narrow.", "With spin–orbit coupling a gap in r²SCAN+rVV10 is usually too narrow, so it needn't be nearer the real one than the gap without."], "caution": "Some of these results are doubtful; see the notes after them.", "structure": {"cell": {"a": 9.44, "c": 22.911}, "sites": [["Rb", "3a", 0, 0, 0], ["Rb", "9e", 0.5, 0, 0], ["Na", "3b", 0, 0, 0.5], ["Tl", "9d", 0.5, 0, 0.5], ["Br", "6c", 0, 0, 0.2478], ["Br", "18h", 0.1588, 0.8412, 0.5771]], "relaxed_in": "r²SCAN+rVV10", "starting_structure": "a calculated one from the Alexandria database"}, "values": {"refractive_index_at_long_wavelengths": 1.82, "electronic_permittivity": 3.31, "refractive_index_at_589_nm": 1.87, "refractive_index_at_589_nm_by_polarisation": {"across c": 1.87, "along c": 1.86}, "birefringence_at_long_wavelengths": 0.017, "birefringence_at_589_nm": 0.019, "abbe_number": 23, "onset_of_direct_absorption_at_1_per_μm_eV": 4.43, "onset_above_band_gap_eV": 0.17, "onset_of_direct_absorption_at_10_per_μm_eV": 5.08, "direct_absorption_at_589_nm_per_μm": 0, "efficiency_of_an_ideal_solar_cell_0.5_μm_thick_by_direct_absorption_percent": 0.0}, "ground_state": {"method": "r²SCAN+rVV10", "program": "dft", "energy_above_hull_meV_per_atom": 32, "magnetic_order": "none"}, "notes_on_the_results": {"notes": ["Every transition is moved up by 0.53 eV, which makes the least direct gap 4.31 eV, as in HSE06. The band gap in HSE06 is 4.26 eV, and without phonons nothing is absorbed between the two. The calculated cell is nearly 4 copies of a smaller one, whose bands it folds together, so the least direct gap here may be an indirect gap of that smaller cell.", "The transition across r²SCAN+rVV10's least direct gap, at the zone-boundary point k = (0, 0, 1.5) in this cell's folded zone, is allowed: its Kane energy 2|p|²/m is 1.21 eV, as a mean over polarisations (0.01 across c and 3.6 along c). That is summed over the 3 transitions within about 0.03 eV of the lowest.", "Some polarisation reaches 1 per μm at 4.33 eV, and at 4.71 eV all of them do, a spread of 0.38 eV. By axis, it is first reached at 4.71 eV across c and 4.33 eV along c.", "Up to 11 eV, the mean ε₂, smoothed by 0.1 eV, has peaks of 6.8 at 6.3 eV, 4.0 at 7.5 eV and 2.9 at 9.4 eV.", "Spin–orbit coupling, which is left out, narrows the band gap by 0.22 eV, and may move the onsets by as much."]}, "run_times": {"this_property": ["HSE06 single point (16 atoms, 2×2×2 k-mesh): 8 s on 16 vCPUs (AMD EPYC).", "r²SCAN+rVV10 single point with independent-particle optics (16 atoms, 3×3×3 k-mesh, 170 bands, k·p interpolation between the k-points): 71 s on 4 vCPUs (Intel Xeon).", "r²SCAN+rVV10 single point with independent-particle optics (16 atoms, 3×3×3 k-mesh, 1 k-point for the optics, 46 empty bands): 37 s on 4 vCPUs (Intel Xeon).", "Together these used 9.3 vCPU-minutes."]}}